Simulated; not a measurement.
{"formula": "Sr2GeO4", "space_group": "Pna2_1", "property": "point defect", "of": {"defect": "interstitial O"}, "method": {"name": "DD-RSH-CAM supercell at one k-point, with the atoms held where r²SCAN left them after a search in PBEsol, and corrected for its size", "program": "VASP 6.6.1, with our DFT code for the band gap and the permittivities, and pydefect 0.10.1 for the correction", "known_error": "This sort of defect wasn't checked systematically, but donors' levels deeper than 0.1 eV were 0.4 eV from measured ones on average, and anion vacancies' 0.2 eV."}, "notes": ["Charges from +2 to −2 were calculated, in a supercell of 112 atoms whose images lie 11.5 Å apart. There, at one mean-value k-point, away from Γ, VASP relaxed 17 defect structures with PBEsol, and then, with r²SCAN, the best at each charge that the defect held. A relaxation stops, often at its first step in the second functional, once it is predicted to gain under 4 meV more in the first or 8 meV in the second, and that gain is counted. One that runs out of steps may have up to 50 meV left. The size correction (after Kumagai and Oba) uses a static permittivity of 12.1 to 13.5 by axis.", "Only its likeliest places were calculated, so a lower one may have been missed. Only the nearest neighbours are listed, so longer bonds may be left out.", "The remaining notes are on the crystal's structure and ground state.", "The gap in r²SCAN is typically 20 to 30% too narrow, by our tests."], "caution": "Some of these results are doubtful; see the notes after them.", "structure": {"cell": {"a": 14.306, "b": 5.877, "c": 9.936}, "sites": [["Sr", "4a", 0.0442, 0.2237, 0], ["Sr", "4a", 0.1209, 0.203, 0.3672], ["Sr", "4a", 0.1286, 0.728, 0.7721], ["Sr", "4a", 0.2035, 0.7088, 0.142], ["Ge", "4a", 0.0207, 0.2723, 0.6536], ["Ge", "4a", 0.2355, 0.7188, 0.486], ["O", "4a", 0.005, 0.0458, 0.7651], ["O", "4a", 0.0301, 0.4782, 0.2221], ["O", "4a", 0.0433, 0.7865, 0.0051], ["O", "4a", 0.1232, 0.82, 0.5186], ["O", "4a", 0.1364, 0.3313, 0.6134], ["O", "4a", 0.2025, 0.1444, 0.135], ["O", "4a", 0.2038, 0.4652, 0.9305], ["O", "4a", 0.2478, 0.5074, 0.3624]], "relaxed_in": "r²SCAN", "starting_structure": "a calculated one from the Materials Project"}, "values": {"host_band_gap_eV": 7.38, "stable_charges": [2, 0, -2], "further_charges_may_be_stable": true, "transition_levels": [{"charges": "+2/0", "above_valence_band_eV": 2.08, "below_conduction_band_eV": 5.3}, {"charges": "0/-2", "above_valence_band_eV": 3.99, "below_conduction_band_eV": 3.39}]}, "ground_state": {"method": "r²SCAN", "program": "our DFT code", "energy_above_hull_meV_per_atom": 0, "magnetic_order": "none"}, "notes_on_the_results": {"notes": ["VASP then ran DD-RSH-CAM on five of the defect's structures and on the perfect cell, with the atoms held. Those are the states that were stable in r²SCAN or might become so, and the hybrid hasn't tested any other charge. The valence-band top is the perfect cell's highest level, moved by r²SCAN's step from its k-point to the true top, and the gap of 7.4 eV is DD-RSH-CAM's by our DFT code. DD-RSH-CAM's share of exact exchange falls from 100% at short range to 31% at long range, which is the inverse of the crystal's electronic permittivity, and is half way between at 0.3 Å.", "As the Fermi level rises through the gap, the defect's charge goes from +2 to 0, then −2. (+2/0) lies 2.08 eV above the valence-band top and 5.30 eV below the conduction-band bottom. It takes more than one electron at once, but there the charge +1 lies 0.04 eV higher, so near that a negative U isn't shown. (0/−2) lies 3.99 eV above the valence-band top and 3.39 eV below the conduction-band bottom. It takes more than one electron at once (negative U), and there the charge −1 lies 0.17 eV higher.", "Counting from the valence-band top, the study from r²SCAN's energies, in HSE06's gap of 5.5 eV, has (+2/+1) at 0.40 eV; (+1/0) at 0.98 eV; (0/−2) at 2.44 eV. That puts (+2/+1) 5.07 eV, (+1/0) 4.49 eV and (0/−2) 3.04 eV below HSE06's conduction-band bottom.", "At a charge of −2, it has 1 Ge at 1.84 Å and 3 Sr at 2.40 to 2.57 Å, and 2 O atoms have moved 0.7 to 0.8 Å away from it. At a charge of 0, it has 1 O at 1.51 Å. At a charge of +2, it has 2 O at 1.41 to 1.54 Å.", "At a charge of +1, DD-RSH-CAM leaves a force of 3.9 eV/Å, net of any in the perfect cell, on an atom of a localised state that misses being stable by 0.04 eV, so that state might gain up to some tenths of an eV by relaxing.", "In the study in r²SCAN, the last hole at a charge of +2 is bound hardly more deeply, if at all, than one that traps itself in the perfect crystal, which gains 1.09 eV with its self-interaction avoided. So it may belong or pass to the host, and that charge may not be stable. In our tests on nine oxides of Zn, Cd or main-group metals, DD-RSH-CAM's gap was always wider than the measured one, by 0.7 eV on average. So this gap may be too wide, and levels may lie nearer one edge or both than is given."]}, "run_times": {"this_property": ["Our DFT code, r²SCAN DFPT permittivity and Born charges with their ground state (56 atoms, 12 k-points, further k-points of its own for the field's response): 85 s on 16 vCPUs (AMD EPYC).", "Our DFT code, RPA@r²SCAN dielectric matrix at one q-point with its ground state (56 atoms, 2 k-points, 3,485 empty bands, 100 eV screening cutoff): 8.3 min on 16 vCPUs (AMD EPYC).", "Our DFT code, DD-RSH-CAM single point (56 atoms, 8 k-points): 4.7 min on 32 vCPUs (AMD EPYC).", "Our DFT code, r²SCAN single point (56 atoms, 12 k-points): 36 s on 4 vCPUs (AMD EPYC).", "Our DFT code, HSE06 single point (56 atoms, 8 k-points): 2.8 min on 32 vCPUs (AMD EPYC).", "Our DFT code, r²SCAN single point with band energies (56 atoms, 30 k-points, bands at 4 k-points): 22 s on 16 vCPUs (AMD EPYC).", "Our DFT code, r²SCAN DFPT Γ-point phonons, permittivity and Born charges with their ground state (56 atoms, 12 k-points, further k-points of its own for the field's response): 6.8 min on 16 vCPUs (AMD EPYC).", "pydefect, finite-size charge corrections, 20 runs: 2 to 3 s each on 4 vCPUs, summing to 44 s.", "Its runs, timed or not, include those on the perfect crystal, and the semilocal search for the defect's structures."]}}